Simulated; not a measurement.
{"subject": "Segregation of W in place of Al to the Σ5 (310)[001] symmetric tilt boundary of CuAl2 (θ phase)", "series": ["Guests in place of Al at the Σ5 (310)[001] symmetric tilt boundary of CuAl2 (θ phase), in which the guest changes", "W in place of Al at the grain boundaries of CuAl2 (θ phase), in which the boundary changes"], "method": "Plane-wave PAW r²SCAN, at a cutoff of 450 eV, with no spin–orbit coupling, zero-point energy or entropy. The periodic cell has 168 sites and one guest for every 0.91 nm² of the boundary, 9.6 Å from its images. Its size is fixed, and its second boundary, whose atoms are held, is 13.4 Å away. The learned potential PET-MAD proposed forms at the boundary from 66 starts. r²SCAN relaxed 7 of those forms, mostly the likeliest to be lowest. The perfect crystal, in a cell of 96 sites, was searched likewise. Throughout, the perfect crystal included, the guest replaces one Al atom. It may prefer another sort of site, which isn't compared here. A guest beside a vacancy wasn't tried, and a large one may lie lower there. Relaxations ran to 0.015 eV/Å, looser than the program's default, on 4 k-points with a Gaussian smearing of 0.25 eV. Each energy is a single point on 23 k-points, at a smearing of 0.15 eV, with a search for lower electronic states, extrapolated to no smearing. In those the program solves a few k-points and interpolates to the rest, which isn't its default, and the search's trials take a coarser mesh. The other cells' meshes are about as dense. The other methods are such single points on r²SCAN's lowest structures, scaled to their own volume of CuAl2: PBEsol (360 eV, lengths × 1.0011) and RPBE (360 eV, lengths × 1.0199). Neighbours are an element's atoms up to 1.25 times as far as its nearest. A Bader charge is left out where the program warned that the basins are ill-defined. A segregation energy is a form's energy less that of the guest's lowest form in the perfect crystal, so a negative one means that the boundary binds it. Whether the guest would dissolve or precipitate isn't tested.", "known_errors": "In our tests on 6 cases in conducting compounds, twice the area moved the lowest segregation energy by 0.03 eV on average (3% of the mean size, and at most 0.05 eV), and the change in the work of separation by 0.02 eV on average (2% of the mean size, and at most 0.03 eV). Harder searches on other potentials found a form over 0.05 eV lower, in the bulk or at the boundary, in 1 of 20 random cases, and on the faces in 1 of 20. The wider cells were of NiAl, RuAl and TiN, the searches were in those, ZrN and TaN, and neither had a silicide or an antisite.", "lab_check": "Too few measurements could be compared to pass or fail our segregation energies in conducting compounds. Against the only one, a loosely measured free energy in NiAl, r²SCAN bound the guest too strongly, by 438% of the measured size.", "clean_boundary": {"method": "r²SCAN", "crystal": "θ phase", "sigma": 5, "disorientation_deg": 36.87, "energy_J_m2": 0.273, "excess_volume_A": 0.07, "work_of_separation_J_m2": 2.49, "roomiest_hole_radius_A": 1.96, "roomiest_hole_radius_in_the_bulk_A": 1.85, "repeat_in_coincidence_cells": 1, "found_by": "A search of 829 trials on interatomic potentials, ranked by the learned PET-MAD, varied the grains' slide, the boundary's number of atoms and its repeat, at the crystal's composition. r²SCAN relaxed the lowest candidates, and this is the lowest of those that ended soundly, or the simplest that ties with it."}, "in_the_perfect_crystal": [{"form": "in place of Al", "r²SCAN": {"site_without_the_guest": {"neighbours": "4 Cu at a mean 2.56 Å and 11 Al at a mean 3.04 Å", "Voronoi_volume_A3": 15.6}, "guest_off_that_site_A": 0.32, "guest_to_neighbours_A": {"Al": [2.56, 2.88, 2.89, 2.89, 2.89, 2.9, 2.9, 3.02, 3.02], "Cu": [2.71, 2.71, 2.72, 2.72]}, "guest_Voronoi_volume_A3": 15.6, "largest_move_of_the_host_A": 0.18, "guest_Bader_charge_e": -0.92, "guest_Hirshfeld_moment_muB": 0.0}, "PBEsol": {"guest_Hirshfeld_moment_muB": 0.0}, "RPBE": {"guest_Hirshfeld_moment_muB": 0.0}}], "at_the_boundary": [{"form": "in place of Al, on the plane", "such_places_per_nm2": 2.2, "r²SCAN": {"site_without_the_guest": {"neighbours": "2 Cu at a mean 2.54 Å and 11 Al at a mean 2.90 Å", "Voronoi_volume_A3": 15.5}, "guest_to_neighbours_A": {"Al": [2.61, 2.61, 2.86, 2.87, 2.87, 2.87, 2.88, 2.91, 2.91, 2.95, 2.95], "Cu": [2.71, 2.72]}, "guest_Voronoi_volume_A3": 15.2, "largest_move_of_the_host_A": 0.2, "guest_Hirshfeld_moment_muB": 0.0, "segregation_energy_eV": -0.55}, "PBEsol": {"guest_Hirshfeld_moment_muB": 0.0}, "RPBE": {"guest_Hirshfeld_moment_muB": 0.0}}, {"form": "in place of Al, 1.4 Å from the plane", "such_places_per_nm2": 4.39, "r²SCAN": {"site_without_the_guest": {"neighbours": "4 Cu at a mean 2.59 Å and 11 Al at a mean 3.04 Å", "Voronoi_volume_A3": 15.9}, "guest_off_that_site_A": 0.71, "guest_to_neighbours_A": {"Al": [2.57, 2.76, 2.76, 2.81, 2.81, 2.88, 2.88, 3.04, 3.05], "Cu": [2.83, 2.83, 3.0, 3.0]}, "guest_Voronoi_volume_A3": 16.3, "largest_move_of_the_host_A": 0.38, "guest_Bader_charge_e": -1.42, "guest_Hirshfeld_moment_muB": 0.0, "segregation_energy_eV": -0.3}}, {"form": "in place of Al, on the plane (the roomiest site)", "such_places_per_nm2": 2.2, "r²SCAN": {"site_without_the_guest": {"neighbours": "7 Al at a mean 2.88 Å and 4 Cu at a mean 2.83 Å", "Voronoi_volume_A3": 17.2}, "guest_to_neighbours_A": {"Al": [2.63, 2.67, 2.74, 2.74, 2.85, 2.94, 3.04, 3.18, 3.19], "Cu": [2.91, 2.92, 2.96, 2.97]}, "guest_Voronoi_volume_A3": 16.7, "largest_move_of_the_host_A": 0.13, "guest_Bader_charge_e": -1.59, "guest_Hirshfeld_moment_muB": 0.4, "segregation_energy_eV": -0.21}}, {"form": "in place of Al, 2.3 Å from the plane", "such_places_per_nm2": 4.39, "r²SCAN": {"site_without_the_guest": {"neighbours": "4 Cu at a mean 2.53 Å and 9 Al at a mean 2.99 Å", "Voronoi_volume_A3": 15.4}, "guest_to_neighbours_A": {"Al": [2.56, 2.74, 2.75, 2.8, 2.97, 2.97, 2.98, 3.02, 3.09, 3.15, 3.16], "Cu": [2.66, 2.67, 2.71, 2.73]}, "guest_Voronoi_volume_A3": 15.0, "largest_move_of_the_host_A": 0.38, "guest_Hirshfeld_moment_muB": 0.0, "segregation_energy_eV": -0.18}}, {"form": "in place of Al, 2.2 Å from the plane", "such_places_per_nm2": 4.39, "r²SCAN": {"site_without_the_guest": {"neighbours": "4 Cu at a mean 2.56 Å and 10 Al at a mean 3.02 Å", "Voronoi_volume_A3": 15.7}, "guest_to_neighbours_A": {"Cu": [2.63, 2.64, 2.72, 2.73], "Al": [2.64, 2.78, 2.78, 2.85, 2.95, 2.96, 2.99, 3.0, 3.06, 3.18]}, "guest_Voronoi_volume_A3": 15.4, "largest_move_of_the_host_A": 0.16, "guest_Bader_charge_e": -1.17, "guest_Hirshfeld_moment_muB": 0.0, "segregation_energy_eV": -0.01}}, {"form": "in place of Al, 1.6 Å from the plane", "such_places_per_nm2": 4.39, "r²SCAN": {"site_without_the_guest": {"neighbours": "4 Cu at a mean 2.53 Å and 11 Al at a mean 3.10 Å", "Voronoi_volume_A3": 16.0}, "guest_to_neighbours_A": {"Al": [2.59, 2.82, 2.9, 2.91, 2.91, 2.92, 3.03, 3.06, 3.07, 3.08], "Cu": [2.67, 2.68, 2.71, 2.72]}, "guest_Voronoi_volume_A3": 15.5, "largest_move_of_the_host_A": 0.58, "guest_Bader_charge_e": -0.87, "guest_Hirshfeld_moment_muB": 0.0, "segregation_energy_eV": 0.11}}, {"form": "in place of Al, on the plane (the tightest site)", "such_places_per_nm2": 2.2, "r²SCAN": {"site_without_the_guest": {"neighbours": "4 Cu at a mean 2.38 Å and 9 Al at a mean 2.93 Å", "Voronoi_volume_A3": 13.7}, "guest_off_that_site_A": 0.45, "guest_to_neighbours_A": {"Cu": [2.57, 2.57, 2.57, 2.57], "Al": [2.59, 2.6, 2.62, 2.66, 2.66, 3.14, 3.16]}, "guest_Voronoi_volume_A3": 14.2, "largest_move_of_the_host_A": 0.19, "guest_Bader_charge_e": -2.21, "guest_Hirshfeld_moment_muB": 0.0, "segregation_energy_eV": 0.39}}], "lowest_form": {"segregation_energy_eV": {"r²SCAN": -0.55, "PBEsol": -0.51, "RPBE": -0.5}, "agreement": "The methods agree on the sign. In r²SCAN, PBEsol and RPBE the boundary binds the guest. They span 0.05 eV, or 9% of the largest."}, "cohesion": {"method": "The cell is parted at a cut whose work is within 3% of the least that was found for the clean boundary, by 13 Å of vacuum, with a dipole correction, and relaxed. The change in the work of separation is the guest's energy on the faces less that in its lowest form at the boundary (Rice and Wang's measure), so a positive one strengthens it and a negative one embrittles it. This is ideal brittle parting, with no plasticity, and it matters only as far as the guest gathers there. r²SCAN relaxed 6 of the potential's forms on the faces.", "lab_check": "Too few measurements could be compared to pass or fail our changes to cohesion in conducting compounds. r²SCAN had the right sign for 0 of 2 guests that mechanical tests find to strengthen NiAl's boundaries, or for 2 of 2 with the guest left where the cut finds it. No other compound was checked.", "with_the_guest_in_its_lowest_form_on_or_just_under_either_face": {"form": "in place of Al, 2.0 Å beneath the outermost plane of a face that ends in Al and Cu", "r²SCAN": {"site_without_the_guest": {"neighbours": "4 Cu at a mean 2.53 Å and 11 Al at a mean 3.01 Å", "Voronoi_volume_A3": 15.1}, "guest_off_that_site_A": 0.53, "guest_to_neighbours_A": {"Al": [2.5, 2.75, 2.77, 2.82, 2.88, 2.94, 2.97, 2.98, 3.0], "Cu": [2.75, 2.76, 2.8, 2.81]}, "guest_Voronoi_volume_A3": 15.6, "largest_move_of_the_host_A": 0.74, "guest_Bader_charge_e": -1.32, "guest_Hirshfeld_moment_muB": 0.0, "change_in_work_function_eV": 0.0, "segregation_energy_eV": -0.3}, "PBEsol": {"guest_Hirshfeld_moment_muB": 0.0}, "RPBE": {"guest_Hirshfeld_moment_muB": 0.0}, "change_in_work_of_separation_eV_per_guest": {"r²SCAN": 0.25, "PBEsol": 0.17, "RPBE": 0.25}, "at_this_coverage": {"r²SCAN": {"J_m2": 0.04, "percent_of_the_clean_work": 1.8}}, "agreement": "The methods agree on the sign. In r²SCAN, PBEsol and RPBE it raises the work of separation of the boundary. They span 0.08 eV, or 32% of the largest."}, "with_the_guest_left_where_that_cut_finds_it": {"form": "in place of Al, 1.0 Å beneath the outermost plane of a face that ends in Al and Cu, though open to the vacuum", "r²SCAN": {"site_without_the_guest": {"neighbours": "2 Cu at a mean 2.49 Å and 7 Al at a mean 2.95 Å"}, "guest_off_that_site_A": 0.95, "guest_to_neighbours_A": {"Al": [2.47, 2.69, 2.7, 2.71, 2.77, 2.77, 2.94], "Cu": [2.76, 2.83, 3.28, 3.3]}, "largest_move_of_the_host_A": 0.66, "guest_Bader_charge_e": -1.51, "guest_Hirshfeld_moment_muB": 0.0, "change_in_work_function_eV": 0.1, "segregation_energy_eV": 0.53}, "PBEsol": {"guest_Hirshfeld_moment_muB": 0.0}, "RPBE": {"guest_Hirshfeld_moment_muB": 0.0}, "change_in_work_of_separation_eV_per_guest": {"r²SCAN": 1.08, "PBEsol": 1.05, "RPBE": 0.9}, "at_this_coverage": {"r²SCAN": {"J_m2": 0.19, "percent_of_the_clean_work": 7.6}}, "agreement": "The methods agree on the sign. In r²SCAN, PBEsol and RPBE it raises the work of this parting, which isn't the easiest. They span 0.18 eV, or 17% of the largest."}}, "structure": {"about": "The lowest form at the boundary, relaxed in r²SCAN, in Å, from the guest outwards. The boundary is normal to z.", "cell": [[9.599, 0.0, 0.0], [-2.4, 9.489, 0.0], [0.0, 0.0, 26.702]], "atoms": "W 0.00 0.00 0.00; Al 0.00 1.25 -2.29; Al -0.01 1.25 2.29; Cu -1.20 -2.43 0.00; Cu 1.19 -2.44 0.00; Al -2.35 -0.65 -1.50; Al -2.35 -0.65 1.50; Al 2.36 -0.66 -1.50; Al 2.35 -0.66 1.51; Al 0.00 2.88 0.00; Al -2.32 1.75 0.00; Al 2.32 1.75 0.01; Al 0.00 -1.94 -2.22; Al -0.01 -1.94 2.22; Cu -1.20 -0.36 -3.84; Cu 1.21 -0.34 -3.83; Cu 1.21 -0.35 3.84; Cu -1.21 -0.36 3.84; Cu -1.22 3.47 -2.01; Cu -1.23 3.47 2.01; Cu 1.22 3.48 -2.00; Cu 1.22 3.48 2.00; Cu 3.61 -2.39 0.00; Cu -3.61 -2.39 0.00; Al -2.38 1.90 -3.64; Al -2.38 1.90 3.64; Al 2.38 1.92 3.65; Al 2.39 1.92 -3.64; Al 4.80 -0.17 0.00; Al 2.41 -3.85 -1.66; Al 2.40 -3.85 1.67; Al -2.40 -3.90 -1.62; Al -2.41 -3.90 1.63; Cu -3.58 -0.37 -3.78; Cu -3.59 -0.36 3.78; Cu 3.59 -0.35 3.78; Cu 3.60 -0.35 -3.78; Al -2.38 4.73 0.00; Cu -3.57 3.40 -1.97; Cu 3.56 3.41 1.97; Cu 3.57 3.41 -1.96; Cu -3.57 3.40 1.98; Al -2.39 -2.59 -4.05; Al -2.39 -2.59 4.06; Al 2.40 -2.56 -4.09; Al 2.40 -2.56 4.09; Al -4.79 1.23 -2.29; Al -4.80 1.23 2.29; Al 0.02 1.29 -5.39; Al 0.01 1.29 5.39; Al -4.80 2.80 0.00; Al 0.00 -4.36 -3.47; Al -0.01 -4.36 3.48; Al 0.00 3.72 -4.21; Al 0.00 3.72 4.22; Al 4.80 -2.03 -2.24; Al 4.80 -2.03 2.25; Al 0.01 -1.87 -5.48; Al 0.00 -1.87 5.48; Al -2.39 -0.07 -6.07; Al -2.40 -0.07 6.07; Al 2.42 -0.08 -6.07; Al 2.42 -0.08 6.07; Al 4.78 -4.74 0.00; Cu -1.19 -4.10 -5.71; Cu -1.19 -4.10 5.71; Cu 1.21 -4.09 -5.72; Cu 1.21 -4.09 5.73; Al -2.38 3.14 -6.00; Al -2.38 3.15 6.00; Al 2.41 3.15 -6.01; Al 2.41 3.15 6.01; Al -4.78 1.27 -5.38; Al -4.79 1.27 5.38; Al -4.79 3.71 -4.20; Al -4.80 3.71 4.21; Al 4.81 -4.40 -3.51; Al 4.81 -4.41 3.52; Al 4.81 -1.86 5.46; Al 4.82 -1.86 -5.46; Cu -1.18 1.57 7.62; Cu -1.18 1.57 -7.62; Cu 1.22 1.57 -7.62; Cu 1.22 1.57 7.63; Cu -3.59 -4.10 -5.73; Cu -3.59 -4.10 5.73; Cu 3.61 -4.09 -5.73; Cu 3.61 -4.09 5.74; Al 0.03 -0.66 -7.89; Al 0.03 -0.66 7.90; Al -2.38 -2.47 7.30; Al -2.38 -2.48 -7.30; Al 2.42 -2.47 -7.31; Al 2.42 -2.47 7.31; Al 0.02 3.82 -7.34; Al 0.01 3.82 7.35; Cu -3.58 1.57 -7.62; Cu -3.58 1.57 7.62; Cu 3.62 1.57 7.62; Cu 3.62 1.57 -7.62; Al 0.02 -3.81 -7.96; Al 0.01 -3.81 7.97; Al 4.83 -0.67 -7.88; Al 4.83 -0.67 7.89; Al -4.78 3.82 -7.34; Al -4.79 3.82 7.34; Al -2.37 0.05 -9.27; Al -2.38 0.05 9.27; Al 2.43 0.04 -9.27; Al 2.43 0.04 9.28; Cu -1.18 -2.19 -9.56; Cu -1.18 -2.19 9.56; Cu 1.23 -2.19 -9.56; Cu 1.23 -2.19 9.57; Al -2.37 3.24 -9.13; Al -2.37 3.24 9.13; Al 2.43 3.24 -9.14; Al 2.43 3.24 9.14; Al 0.03 1.86 -9.84; Al 0.02 1.86 9.84; Al 4.82 -3.82 -7.97; Al 4.82 -3.82 7.98; Cu -3.57 -2.19 9.56; Cu -3.57 -2.18 -9.56; Cu 3.63 -2.19 -9.56; Cu 3.63 -2.19 9.57; Al -2.37 -4.45 9.73; Al -2.37 -4.45 -9.73; Al 2.43 -4.45 -9.73; Al 2.43 -4.45 9.73; Al -4.77 1.86 -9.83; Al -4.77 1.86 9.83; Al 0.03 -0.53 -11.10; Al 0.03 -0.53 11.10; Al 0.03 -3.80 -11.08; Al 0.03 -3.80 11.08; Cu -1.14 3.49 -11.36; Cu -1.14 3.49 11.37; Cu 1.20 3.49 -11.36; Cu 1.20 3.49 11.37; Al -2.37 1.30 -11.71; Al -2.37 1.30 11.71; Al 2.43 1.30 -11.71; Al 2.43 1.30 11.71; Al 4.83 -0.53 -11.11; Al 4.83 -0.53 11.11; Al -2.37 -1.94 -11.84; Al -2.37 -1.94 11.84; Al 2.43 -1.94 -11.84; Al 2.43 -1.94 11.84; Cu -3.59 3.49 -11.36; Cu -3.59 3.49 11.37; Cu 3.66 3.49 -11.36; Cu 3.66 3.49 11.37; Al 4.83 -3.80 -11.07; Al 4.83 -3.80 11.08; Cu -1.17 -0.20 -13.35; Cu 1.23 -0.20 -13.35; Al 0.03 2.14 -13.35; Al 0.03 -2.45 -13.35; Cu -3.57 -0.20 -13.35; Cu 3.63 -0.20 -13.35; Al -2.37 3.97 -13.35; Al 2.43 3.97 -13.35; Al -2.37 -4.36 -13.35; Al 2.43 -4.36 -13.35; Al -4.77 2.14 -13.35; Al 4.83 -2.45 -13.35"}, "run_times": ["relaxations with the learned potential PET-MAD, which propose the guest's sites, 3 runs (96 to 168 atoms): 62 to 303 s each on 16 vCPUs (AMD EPYC, Intel Xeon).", "r²SCAN relaxation, 16 runs (96 to 168 atoms): 84 to 590 s each on 8 vCPUs (AMD EPYC, AMD EPYC 9755, Intel Xeon).", "r²SCAN single point, with a search for lower electronic states, in the DFT code (96 atoms): 375 s on 8 vCPUs (AMD EPYC).", "r²SCAN single point, with a search for lower electronic states, in the DFT code (96 atoms): 21 s on one H200.", "PBEsol stresses of the perfect crystal, for its lattice, in the DFT code (6 atoms): 51 s on 16 vCPUs (AMD EPYC).", "PBEsol single point, with a search for lower electronic states, in the DFT code, 2 runs (96 atoms): 158 to 183 s each on 8 vCPUs (AMD EPYC).", "RPBE stresses of the perfect crystal, for its lattice, in the DFT code (6 atoms): 49 s on 16 vCPUs (AMD EPYC).", "RPBE single point, with a search for lower electronic states, in the DFT code, 2 runs (96 atoms): 138 to 227 s each on 8 vCPUs (AMD EPYC).", "r²SCAN relaxation, in which at least one calculation stopped for want of memory: 1,271 s on 8 vCPUs (Intel Xeon).", "r²SCAN relaxation, 7 runs (168 atoms): 326 to 847 s each on 16 vCPUs (AMD EPYC, Intel Xeon).", "r²SCAN single point, with a search for lower electronic states, in the DFT code, 2 runs (168 atoms): 719 to 861 s each on 16 vCPUs (AMD EPYC, Intel Xeon).", "r²SCAN single point, with a search for lower electronic states, in the DFT code, 6 runs (168 atoms): 282 to 540 s each on 32 vCPUs (AMD EPYC, AMD EPYC 9755).", "r²SCAN single point, with a search for lower electronic states, in the DFT code, 3 runs (168 atoms): 34 to 46 s each on one H100.", "PBEsol single point, with a search for lower electronic states, in the DFT code, 3 runs (168 atoms): 178 to 584 s each on 16 vCPUs (AMD EPYC, AMD EPYC 9R45).", "RPBE single point, with a search for lower electronic states, in the DFT code, 3 runs (168 atoms): 336 to 524 s each on 16 vCPUs (AMD EPYC, Intel Xeon 6975P-C).", "PBEsol single point, with a search for lower electronic states, in the DFT code, 2 runs (168 atoms): 23 to 25 s each on one H100.", "RPBE single point, with a search for lower electronic states, in the DFT code, 2 runs (168 atoms): 26 to 27 s each on one H100."]}